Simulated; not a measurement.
{"formula": "HgP2", "space_group": "Pna2_1", "property": "electric field gradients and quadrupole couplings", "method": {"name": "r²SCAN", "program": "dft", "known_error": "These runs use's own PAW data, which differ from the ground state's."}, "notes": ["The gradients are for atoms at rest. Vzz is the tensor's principal value of largest size. A coupling is the size of eQVzz/h, for the isotope's tabulated quadrupole moment Q (Stone, IAEA, INDC(NDS)-0833, 2021). A site's number counts its element's sites in the structure's order.", "Spin–orbit coupling is left out, which can move the gradients at and beside Hg. In our tests it moved some heavy elements' by next to nothing, and Bi's in Bi₂Se₃ by over half.", "We haven't compared a gradient at Hg with measurement, so the known error doesn't cover it.", "The remaining notes are on the crystal's structure and ground state.", "The gap in r²SCAN is typically 20 to 30% too narrow, by our tests."], "caution": "Some of these results are doubtful; see the notes after them.", "structure": {"cell": {"a": 9.865, "b": 5.447, "c": 5.154}, "sites": [["Hg", "4a", 0.1585, 0.1096, 0], ["P", "4a", 0.0082, 0.7292, 0.1547], ["P", "4a", 0.1194, 0.4372, 0.3493]], "relaxed_in": "r²SCAN", "starting_structure": "a calculated one from the Open Quantum Materials Database"}, "values": {"sites": {"Hg": {"Vzz_1e21_V_per_m2": -18.7, "asymmetry": 0.81, "Vzz_axis": "towards a neighbouring P", "isotope": "201Hg", "quadrupole_coupling_size_MHz": 175, "highest_NQR_line_MHz": 96.8}, "P1": {"Vzz_1e21_V_per_m2": -7.45, "asymmetry": 0.85}, "P2": {"Vzz_1e21_V_per_m2": -5.73, "asymmetry": 0.91}}}, "ground_state": {"method": "r²SCAN", "program": "dft", "energy_above_hull_meV_per_atom": null, "magnetic_order": "none"}, "notes_on_the_results": {"notes": ["Where the asymmetry is near 1, Vzz's sign and axis say little.", "The remaining notes are on the crystal's structure and ground state.", "We don't give the energy above the hull, which is in doubt."]}, "run_times": {"this_property": ["r²SCAN single point with electric field gradients (12 atoms, 144 k-points): 23 s on 4 vCPUs (Intel Xeon)."]}}